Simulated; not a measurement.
{"formula": "Bi4S3", "space_group": "R-3m", "property": "orbital make-up of the electronic states", "method": {"name": "r²SCAN+rVV10, with Löwdin's projections of the states", "program": "our DFT code", "known_error": "In our tests on 61 crystals, our DFT code and VASP agreed within 0.05 eV on a centre and 1 point on a share nine times in ten, but another choice of orbitals often changes a share by 10 to 60% of itself, and typically moves a centre by 0.1 eV, or by 0.3 for an early metal's d and 0.7 for a metal's p."}, "notes": ["Our DFT code projects the states on free atoms' orbitals, made orthogonal by Löwdin's method, and our own script averages over energy, so counts and shares are approximate.", "A shell's centre is the mean energy of the middle 80% of its filled states, over all its element's atoms, and its marks are the means around their 10% and 90% points. Its count includes its share of the bonds, so a formally empty shell has one too.", "Energies are from the Fermi level, and states are counted down to −17 eV. A shell may have gaps between its marks, so its centre is a mean and needn't be a level. Weight in a distant band can pull a mark far out, and the centre too.", "Densities of states are of both spins, and are converged to about 5%, except beside narrow peaks and in dips. Those at the Fermi level are averaged over about 0.1 eV, so beside a steep edge they take in its tail.", "The rest of the states lies in shells that aren't named, such as most elements' outer s, or in no orbital, as between the atoms.", "These states are calculated without spin–orbit coupling, which would split Bi 6p."], "caution": "The crystal's structure or ground state is in some doubt; see the notes after the results.", "structure": {"cell": {"a": 4.163, "c": 39.859}, "sites": [["Bi", "6c", 0, 0, 0.1442], ["Bi", "6c", 0, 0, 0.2892], ["S", "3a", 0, 0, 0], ["S", "6c", 0, 0, 0.412]], "relaxed_in": "r²SCAN+rVV10", "starting_structure": "a calculated one from the Open Quantum Materials Database"}, "values": {"filled_shells": {"Bi 6s": {"electrons_per_atom": 1.9, "centre_eV": -10.96, "lower_mark_eV": -13.8, "upper_mark_eV": -5.5}, "Bi 6p": {"electrons_per_atom": 2.6, "centre_eV": null, "lower_mark_eV": null, "upper_mark_eV": -0.9}, "S 3p": {"electrons_per_atom": 4.6, "centre_eV": -3.79, "lower_mark_eV": -6.4, "upper_mark_eV": -2.1}}, "states_at_the_fermi_level_per_eV_per_atom": 0.12, "mean_states_per_eV_per_atom_in_ranges_from_the_fermi_level": {"−1.5 to 0 eV": 0.28, "−0.3 to 0 eV": 0.098, "0 to 0.3 eV": 0.21, "0 to 1.5 eV": 0.42}, "shares_at_the_fermi_level_percent": {"Bi 6p": 81, "S 3p": 10, "Bi 6s": 2, "the rest": 7}, "states_at_the_fermi_level_per_eV_per_atom_of_its_element": {"Bi 6s": 0.005, "Bi 6p": 0.17, "S 3p": 0.028}}, "ground_state": {"method": "r²SCAN+rVV10", "program": "our DFT code", "energy_above_hull_meV_per_atom": 42, "magnetic_order": "none"}, "notes_on_the_results": {"notes": ["Part of Bi 6p lies far down, among the s bands, which pull its lower mark down to −10.0 eV, and can pull its centre too, which comes out at −3.55 eV, so neither is given as a value.", "Within 1.5 eV of the Fermi level the density of states, per eV and atom and averaged over about 0.1 eV, is highest (0.69) at +1.20 eV. Within 1.5 eV of the Fermi level it is lowest (0.089) at −0.10 eV.", "The remaining notes are on the crystal's structure and ground state.", "Learned potentials relaxed some other structures of this formula and put them higher, and DFT didn't calculate them, so one may still be lower.", "Spin–orbit coupling takes the ground state's density of states at the Fermi level from 0.12 to 0.09 per eV per atom."]}, "run_times": {"this_property": ["Our DFT code, r²SCAN+rVV10 single point with density of states (7 atoms, 10×10×10 k-mesh, 18×18×18 k-mesh for the density of states): 25 s on 16 vCPUs (AMD EPYC)."]}}